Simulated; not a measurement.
{"formula": "Zr3FeGa3Ge2", "space_group": "P-62m", "property": "relaxed structure and formation energy", "method": {"name": "r²SCAN", "program": "dft", "known_error": "On magnetic metals in our tests, it missed measured formation enthalpies by 0.08 eV per atom and volumes by 2% on average. Its competing phases and elements may have used any of our builds. Put on one zero, their energies agreed within 0.13 meV per atom in nine of ten, but about one magnetic run in fifty ended in another state."}, "notes": ["A learned potential took the relaxation's first steps, and DFT finished it. No distortion of lower symmetry was looked for, except any that an order of spins or orbitals brings, so the crystal may be unstable against one.", "The hull is built from a list of measured and predicted phases of these elements, in the same method. Most of those were relaxed by a learned potential and then loosely by DFT, which in a few left the potential's cell as it was.", "In our tests the cohesive energies of 22 transition metals missed by 0.4 eV per atom on average, and a compound carries its elements' errors in proportion.", "The states at the Fermi level are averaged over about 0.1 eV.", "Our list of phases has no other structure of this formula, so none was compared.", "r²SCAN puts the magnetic metals Cr, Fe and Co too low in energy beside many of their compounds, so one that has been made can seem unstable, most of all where that element is among its competing phases. In our tests, the formation energies of CoSb, Co₂P, Zr₂Co, HfCo₂, FeGe, FeSi and Cr₃Si lay about 0.1 to 0.2 eV per atom above measured ones, but those of Pt's alloys with Cr or Fe (CrPt₃, FePt, FePt₃ and Fe₃Pt) lay about as far below.", "A non-collinear magnetic order, of which none was calculated, may be lower.", "r²SCAN can give a metal moments that are too large, or that the real one lacks, and can choose the wrong order."], "structure": {"cell": {"a": 6.707, "c": 3.913}, "sites": [["Zr", "3f", 0.3893, 0, 0], ["Fe", "1a", 0, 0, 0], ["Ga", "3g", 0.7638, 0, 0.5], ["Ge", "2d", "1/3", "2/3", 0.5]], "relaxed_in": "r²SCAN", "before_relaxation": {"source": "a calculated one from the Alexandria database", "space_group": "P-62m", "cell": {"a": 6.737, "c": 3.93}, "sites": [["Zr", "3f", 0.3899, 0, 0], ["Fe", "1a", 0, 0, 0], ["Ga", "3g", 0.7654, 0, 0.5], ["Ge", "2d", "1/3", "2/3", 0.5]]}}, "values": {"formation_energy_eV_per_atom": -0.529, "energy_above_hull_meV_per_atom": 110, "cohesive_energy_eV_per_atom": 4.75, "band_gap_eV": 0.0, "states_at_fermi_level_per_eV_per_atom": 0.53, "unenhanced_sommerfeld_coefficient_mJ_per_K2_per_mol_of_atoms": 1.26, "density_g_per_cm3": 7.45, "volume_Å3_per_atom": 16.94, "magnetic_order": "antiferromagnetic", "kind_of_order_is_decided_in_this_method": true, "net_moment_μB_per_formula_unit": 0.0, "dimensions_of_bonding": 3, "is_polar": false, "nearest_neighbours_Å": {"Fe–Ga": 2.52, "Zr–Fe": 2.61, "Ga–Ge": 2.62}, "neighbours": {"Zr": "1 Fe at 2.61 Å, 4 Ge at 2.85 Å, 6 Ga (4 at 3.00 and 2 at 3.18 Å) and 4 Zr at 3.59 Å", "Fe": "6 Ga at 2.52 Å and 3 Zr at 2.61 Å", "Ga": "2 Fe at 2.52 Å, 2 Ge at 2.62 Å, 2 Ga at 2.74 Å and 6 Zr (4 at 3.00 and 2 at 3.18 Å)", "Ge": "3 Ga at 2.62 Å and 6 Zr at 2.85 Å"}, "shortest_distances_of_other_pairs_Å": {"Ge–Ge": 3.87, "Fe–Fe": 3.91}, "lowest_mixture_of_other_formulas": [{"formula": "ZrGe", "space_group": "Pnma", "share_of_atoms": 0.37, "formation_energy_eV_per_atom": -0.875, "structure_is_from": "the Materials Project"}, {"formula": "ZrGa2", "space_group": "Imma", "share_of_atoms": 0.315, "formation_energy_eV_per_atom": -0.642, "structure_is_from": "our own calculations"}, {"formula": "ZrFe6Ga6", "space_group": "Immm", "share_of_atoms": 0.241, "formation_energy_eV_per_atom": -0.272, "structure_is_from": "the Materials Project"}, {"formula": "Zr2GaGe3", "space_group": "Amm2", "share_of_atoms": 0.074, "formation_energy_eV_per_atom": -0.638, "structure_is_by_analogy": true}], "energy_above_that_mixture_meV_per_atom": 110}, "notes_on_the_results": {"notes": ["The formation energy is relative to ω-Zr (lower in r²SCAN than its usual form), ferromagnetic bcc Fe, α-Ga and diamond Ge.", "The ZrGa₂ in the mixture lies 26 meV per atom below a measured form, which is in space group Cmmm (COD 1522709)."]}, "run_times": {"relaxation_and_ground_state": ["The learned potential PET-OMat, first guess at the structure, which DFT may not use (9 atoms): 11 s on 4 vCPUs (AMD EPYC).", "r²SCAN single point, 15 runs: from 8 s (9 atoms, 243 k-points, light settings) to 83 s (9 atoms, 832 k-points, spin-polarised) on 4 vCPUs, summing to 7.9 min.", "r²SCAN single point, 10 runs (spin-polarised): from 21 s (18 atoms, 162 k-points, light settings) to 3.0 min (36 atoms, 256 k-points) on 16 vCPUs, summing to 10 min.", "r²SCAN relaxation, 4 runs (spin-polarised): from 22 s (9 atoms, 360 k-points, 5 steps) to 99 s (36 atoms, 75 k-points, 5 steps) on 16 vCPUs, summing to 3.4 min.", "r²SCAN single point with band energies (18 atoms, 8×8×8 k-mesh, bands at 88 k-points, spin-polarised): 66 s on 16 vCPUs (AMD EPYC).", "Together these used 4.4 vCPU-hours."]}}